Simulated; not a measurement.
{"formula": "SrBi5O9", "space_group": "P1", "property": "one free layer's structure and bands, and the energy to peel it off the crystal", "method": {"name": "r²SCAN+rVV10", "program": "dft", "known_error": "Layers with moments or a Hubbard U are all but untested against measurement, and in our tests of r²SCAN+rVV10 on others its exfoliation energies lay within the wide scatter of measurements for three crystals and 35% under the one measurement for a fourth, the gaps of 11 monolayers were on average a fifth narrower than tunnelling spectra give on a substrate (which itself narrows them), and the ionisation energies of three dichalcogenides were within 0.15 eV of the usual values on a substrate, so that with the narrow gaps their affinities came out 0.4 to 0.6 eV too large, while wide-gap BN's ionisation energy was 1.5 eV too small."}, "notes": ["A layer's two faces differ, and the crystal's layers all point one way, so the free layer's energy includes that of the field across it, which the crystal lacks.", "The gap is called direct or indirect in the zone of the layer's magnetic cell.", "Here k is in the reciprocal vectors of the layer's cell.", "The layer is polar, so its ionisation energies and affinities are for its lower face and then its upper one, by the heights in its structure.", "The layer's values leave out spin–orbit coupling, which can narrow a gap by up to about 1 eV, and move its edges, where they have Bi states.", "The free layer keeps the order of spins that it has within the crystal, and no other was tried.", "The layer was relaxed with about 14 Å of vacuum between its images, keeping its symmetry, and wasn't tested for distortions or unstable vibrations. Its cell is converged to about 0.3% by its stress, with any steps made between relaxations in fixed cells.", "The space group and the ground state are the bulk crystal's, as are the sizes of the errors in the later notes, though their warnings about the method hold for the layer too.", "The remaining notes are on the crystal's structure and ground state.", "The ground state's band edges weren't searched for again with spin–orbit coupling, so its gap with that may be too wide. The ground state's two gaps alone don't show whether spin–orbit coupling has inverted the bands.", "Where the moments lie on non-metals, the gap in r²SCAN+rVV10 can be far narrower than a hybrid functional's.", "r²SCAN+rVV10 can choose the wrong magnetic order, or give one to a crystal that really has none."], "caution": "Some of these results are doubtful; see the notes after them.", "values": {"exfoliation_energy_meV_per_Å2": 31.3, "exfoliation_energy_meV_per_atom": 57, "exfoliation_energy_without_relaxing_the_layer_meV_per_Å2": 42.0, "layer_band_gap_eV": 0.92, "layer_gap_is_direct": null, "layer_least_direct_gap_eV": 0.93, "layer_least_direct_gap_at": "k = (0.5, −0.5)", "layer_ionisation_energy_eV": [4.92, 4.22], "layer_electron_affinity_eV": [4.0, 3.31], "layer_step_in_vacuum_level_eV": 0.69, "layer_magnetic_order": "antiferromagnetic", "layer_thickness_between_outermost_nuclei_Å": 6.69, "layer_strain_when_freed_percent": {"least": -0.3, "greatest": 0.8}, "layer_spacing_in_the_crystal_Å": 9.33, "shortest_contact_between_layers_Å": 3.15}, "structure": {"free_layer": {"layer_group_in_its_standard_setting": "p1", "cell": {"a": 4.072, "b": 13.464, "gamma": 90.22}, "columns": ["element", "x", "y", "height_Å", "moment_within_its_sphere_μB"], "atoms": [["Sr", 0.0113, 0.0007, 0.097, 0.0], ["Sr", 0.0113, 0.5007, 0.097, 0.0], ["Bi", 0.4935, 0.4039, -2.965, 0.0], ["Bi", 0.4935, 0.9039, -2.965, 0.0], ["Bi", 0.9919, 0.1751, -2.775, 0.06], ["Bi", 0.9919, 0.6751, -2.775, -0.06], ["Bi", 0.5217, 0.253, 0.09, 0.0], ["Bi", 0.5217, 0.753, 0.09, 0.0], ["Bi", 0.5122, 0.0852, 3.255, 0.0], ["Bi", 0.5122, 0.5852, 3.255, 0.0], ["Bi", 0.9584, 0.3356, 3.343, 0.0], ["Bi", 0.9584, 0.8356, 3.343, 0.0], ["O", 0.9956, 0.329, -3.343, 0.22], ["O", 0.9956, 0.829, -3.343, -0.22], ["O", 0.0103, 0.0165, -2.518, 0.35], ["O", 0.0103, 0.5165, -2.518, -0.35], ["O", 0.49, 0.2257, -2.321, 0.09], ["O", 0.49, 0.7257, -2.321, -0.09], ["O", 0.5079, 0.4049, -0.884, -0.01], ["O", 0.5079, 0.905, -0.884, 0.01], ["O", 0.9809, 0.1847, -0.68, 0.0], ["O", 0.9809, 0.6847, -0.68, 0.0], ["O", 0.5222, 0.0822, 1.24, 0.0], ["O", 0.5222, 0.5822, 1.24, 0.0], ["O", 0.9345, 0.3371, 1.33, 0.0], ["O", 0.9345, 0.8371, 1.33, 0.0], ["O", 0.0639, 0.4983, 3.268, 0.0], ["O", 0.0639, 0.9983, 3.268, 0.0], ["O", 0.4057, 0.2486, 3.318, 0.0], ["O", 0.4057, 0.7486, 3.318, 0.0]], "relaxed_in": "r²SCAN+rVV10"}, "bulk_crystal": {"cell": {"a": 4.06, "b": 6.722, "c": 9.657, "alpha": 81.25, "beta": 77.74, "gamma": 89.13}, "sites": [["Sr", "1a", 0, 0, 0], ["Bi", "1a", 0.1295, 0.4011, 0.653], ["Bi", "1a", 0.3332, 0.1252, 0.33], ["Bi", "1a", 0.5155, 0.4981, 0.9953], ["Bi", "1a", 0.6625, 0.9061, 0.6658], ["Bi", "1a", 0.8094, 0.5855, 0.314], ["O", "1a", -0.0066, 0.3629, 0.8713], ["O", "1a", 0.1844, 0.0665, 0.6827], ["O", "1a", 0.3303, 0.4829, 0.2716], ["O", "1a", 0.4497, 0.1697, 0.1063], ["O", "1a", 0.567, 0.8559, 0.8843], ["O", "1a", 0.5863, 0.5739, 0.6597], ["O", "1a", 0.7641, 0.2659, 0.41], ["O", "1a", 0.8367, 0.9106, 0.2909], ["O", "1a", 0.9124, 0.613, 0.09]], "relaxed_in": "r²SCAN+rVV10", "starting_structure": "a calculated one from the Alexandria database"}}, "ground_state": {"method": "r²SCAN+rVV10", "program": "dft", "energy_above_hull_meV_per_atom": 95, "magnetic_order": "antiferromagnetic", "kind_of_order_is_decided_in_this_method": false}, "notes_on_the_results": {"notes": ["The layer's gap comes out indirect, with its valence top at k = (0.5, 0) and its conduction bottom at k = (0.5, −0.5), but by under 0.1 eV, too little for the method to settle.", "The layer's gap in HSE06 isn't given, since that is set up only for a layer with a gap of its own whose two faces' vacuum levels differ by under 0.5 eV.", "In the DFT code's r²SCAN+rVV10, with no dipole correction, the layer's gap is 0.85 eV with spin–orbit coupling and 0.91 eV without. The gaps alone don't show whether it has inverted the bands. The edges weren't searched for, so the gap with it may be narrower. Without the dipole correction, the field of the layer's images can move both these results, so neither can be set against the 0.92 eV that it has with that correction. The run with the coupling was started with the spins along the layer's normal.", "The gap with spin–orbit coupling isn't given as a value, since its run lacks a dipole correction.", "The cell given is the layer's magnetic one, with 2 times the area of its chemical cell.", "The shortest contact between the crystal's layers is Bi–O, which may be partly a chemical bond, unlike those in the van der Waals crystals of our tests.", "The remaining notes are on the crystal's structure and ground state.", "Learned potentials relaxed some other structures of this formula and put them higher, and DFT didn't calculate them, so one may still be lower.", "The magnetic order is undecided, since the lowest states are too close to rank with confidence.", "The gap depends on the order: in r²SCAN+rVV10 and on the same k-points, another state, with a net moment of 1.0 μB per formula unit, has a gap that is 0.34 eV narrower."]}, "run_times": {"this_property": ["r²SCAN+rVV10 single point, 12 runs (30 atoms, spin-polarised): from 22 s (10 k-points, cell with vacuum) to 3.4 min (96 k-points) on 16 vCPUs, summing to 17 min.", "r²SCAN+rVV10 relaxation in a fixed cell, 5 runs (30 atoms, 24 k-points, spin-polarised, cell with vacuum): from 1.8 min (10 steps) to 2.5 min (8 steps) on 16 vCPUs (AMD EPYC), summing to 10 min.", "r²SCAN+rVV10 single point with band energies, 4 runs (30 atoms, 24 k-points, spin-polarised, cell with vacuum): from 1.9 min (bands at 65 k-points) to 3.4 min (bands at 86 k-points) on 16 vCPUs (AMD EPYC), summing to 11 min.", "r²SCAN+rVV10+SOC single point with band energies (30 atoms, 10 k-points, bands at 12 k-points, cell with vacuum): 7.5 min on 16 vCPUs (AMD EPYC).", "Together these used 12 vCPU-hours."]}}